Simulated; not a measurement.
{"material": "amorphous Si₄₉B₃₇Al₁₄ oxynitride with 48% N", "nominal_atomic_percent": {"Al": 5.82, "B": 15.37, "N": 28.06, "O": 30.4, "Si": 20.36}, "how_its_cells_were_made": "The learned potential PET-MAD-S 1.6 cooled 6 melts of about 101 atoms (starting temperature 3800 to 4200 K) at 110 K/ps, with its pressure corrected to DFT's, to 45% of their starting temperature, and then to 300 K in a few ps. VASP, in r²SCAN+rVV10 without spin, then relaxed each glass's atoms and volume at 0 K. Springs kept the hot anions from pairing. So fast a quench leaves more disorder than a real glass has, and the composition may really crystallise or unmix.", "cell": "Number 4 of 6. One cell's values scatter about the glass's.", "atoms_in_the_cell": {"Al": 5, "B": 15, "N": 28, "O": 30, "Si": 21}, "structure": {"method": "A learned potential's quench, last relaxed in r²SCAN+rVV10 by our DFT code.", "cubic_cell_side_angstrom": 10.538, "positions_angstrom": {"Al": [[10.53, 3.66, 2.3], [4.02, 9.76, 5.18], [2.69, 0.73, 7.82], [8.02, 10.21, 1.77], [10.44, 0.95, 7.11]], "B": [[3.83, 4.95, 3.58], [8.75, 5.75, 4.11], [4.04, 1.15, 3.55], [4.5, 7.8, 6.94], [7.2, 1.19, 3.56], [2.3, 1.13, 5.22], [2.74, 5.33, 9.66], [1.69, 1.75, 2.8], [8.36, 3.03, 8.05], [6.51, 5.22, 3.73], [0.44, 9.62, 8.85], [3.47, 6.37, 7.59], [5.53, 2.98, 3.89], [1.48, 3.02, 6.71], [7.24, 7.12, 9.78]], "N": [[1.03, 0.1, 8.15], [6.49, 6.26, 2.81], [1.09, 1.93, 5.77], [7.95, 9.28, 6.41], [9.08, 3.58, 1.21], [3.82, 6.5, 3.55], [2.31, 6.5, 10.35], [4.66, 3.59, 7.09], [7.93, 10.49, 3.68], [1.34, 6.7, 5.05], [3.2, 4.0, 10.1], [3.46, 7.74, 8.03], [7.84, 6.12, 0.16], [4.43, 6.35, 6.5], [9.47, 9.55, 8.81], [5.19, 8.92, 6.41], [7.43, 3.21, 6.95], [2.23, 2.58, 7.83], [7.72, 4.77, 4.3], [5.28, 4.45, 4.21], [2.57, 1.22, 3.77], [2.87, 5.3, 8.23], [8.42, 0.8, 0.26], [6.73, 2.33, 4.36], [0.26, 1.89, 3.0], [3.11, 0.46, 6.09], [6.85, 10.28, 8.61], [3.0, 4.49, 4.79]], "O": [[4.83, 0.13, 3.89], [5.61, 10.42, 0.35], [8.62, 3.94, 9.0], [5.18, 8.52, 2.05], [9.3, 6.15, 5.28], [5.78, 2.09, 8.92], [9.09, 6.31, 2.9], [9.77, 0.45, 5.47], [3.62, 8.76, 0.03], [2.17, 2.31, 1.59], [7.79, 7.39, 8.53], [9.28, 2.87, 5.13], [0.97, 4.28, 6.45], [6.89, 3.37, 0.26], [7.12, 1.45, 2.17], [10.1, 7.74, 7.04], [0.44, 4.45, 3.8], [1.59, 7.28, 2.4], [6.11, 7.83, 10.17], [9.85, 8.61, 4.55], [9.0, 1.67, 8.13], [4.61, 2.35, 3.14], [1.24, 4.69, 1.33], [8.3, 8.53, 1.46], [10.24, 6.79, 0.74], [2.83, 8.83, 4.31], [3.65, 4.5, 2.24], [1.16, 8.67, 9.53], [4.02, 0.26, 8.84], [5.98, 0.96, 6.53]], "Si": [[4.38, 4.77, 5.8], [2.64, 8.0, 9.52], [5.49, 0.53, 9.36], [8.41, 0.27, 9.2], [8.75, 9.74, 4.97], [10.36, 7.35, 5.47], [6.42, 9.96, 6.95], [3.37, 3.68, 8.35], [5.91, 2.43, 7.3], [7.78, 3.36, 5.27], [1.38, 4.95, 5.0], [1.21, 6.4, 1.12], [2.38, 7.4, 3.85], [8.78, 8.41, 7.72], [2.72, 3.78, 1.18], [5.14, 7.11, 2.8], [8.75, 6.96, 1.44], [8.14, 4.44, 10.53], [7.93, 2.3, 0.99], [5.14, 8.85, 0.46], [10.38, 1.85, 4.61]]}}, "density": {"method": "The volume that VASP's r²SCAN+rVV10 gave after the learned potential's quench.", "known_error": "It was 4% from the measured density (root mean square) in 45 oxide glasses and dense films.", "g_per_cm3": 2.5}, "thermal_conductivity": {"method": "Calculated by the harmonic theory of Allen and Feldman, in r²SCAN+rVV10 without spin, by our plane-wave PAW DFT code. That relaxed the cell's atoms again at its volume, to 0.003 eV/Å, and found its force constants by perturbation theory, at 500 eV and Γ. They were interpolated to 4×4×4 wavevectors, with the long-ranged forces of the Born charges. A mode's diffusivity sums its couplings to the others by the heat flux, and we gave that sum's delta function a Gaussian's standard deviation of 1.9 meV, which is four spacings of the lower half of the modes. The modes have Bose–Einstein statistics, and the structure is frozen at every temperature. Anharmonicity, the long free paths of sound waves, any electrons' heat and a film's interfaces are left out.", "known_error": "It usually reads low, and it failed its check on films. For about 55 bulk oxide glasses at room temperature, it gave a median 0.8 of the measured value, and 0.65 to 1.1 for eight in ten. About a quarter of those were measured as diffusivities, which we multiplied by our own heat capacities. For 19 oxide and nitride films the median was 0.8 too, but that range was 0.5 to 1.6, and it predicted the changes between one laboratory's films no better than assuming none. In–Zn and In–Ga–Zn oxides read 0.45 to 0.75, and no oxide of Hf or Zr could be checked. Other temperatures are nearly unchecked, and the cold values can be much lower still, as Si₃N₄'s was at 100 K.", "at_300_k_w_per_m_k": 1.05, "along_x_y_and_z_at_300_k_w_per_m_k": [1.01, 1.17, 0.983], "by_temperature_w_per_m_k": {"100 K": 0.437, "150 K": 0.662, "200 K": 0.83, "250 K": 0.957, "300 K": 1.05, "400 K": 1.19, "500 K": 1.27, "600 K": 1.33}}, "dielectric_response": {"method": "Perturbation theory in r²SCAN+rVV10 by our DFT code, on a shifted 2×2×2 mesh, with the ions' part from the harmonic modes at Γ. One soft mode can dominate that part in a cell.", "known_error": "These weren't themselves checked against measurements. In 356 oxide cells both constants were a median 2% above those of a method in VASP, whose static constant erred by about 25% against measured oxides. That one was 1.6 to 1.8 times too high for five of nine films with much La or Zr, and only 0.4 to 0.6 of the four highest measured constants, those of Nb₂O₅, SrTa₂O₆, LaLuO₃ and a bismuth borate.", "electronic_dielectric_constant": 2.98, "static_dielectric_constant": 5.77, "mean_born_charges_e": {"Al": 2.75, "B": 2.04, "N": -2.07, "O": -1.82, "Si": 3.24}}, "run_times": ["r²SCAN+rVV10 relaxation, perturbation theory with a field and Allen–Feldman sums in our DFT code (99 atoms): 305 s on 16 vCPUs (AMD EPYC)."]}